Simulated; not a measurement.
{"material": "amorphous Al₈₇Ti₁₃ oxide", "nominal_atomic_percent": {"Al": 33.92, "O": 61.01, "Ti": 5.07}, "how_its_cells_were_made": "The learned potential PET-MAD-S 1.6 cooled 6 melts of about 100 atoms (starting temperature 3000 to 3400 K) at 66 to 74 K/ps, with its pressure corrected to DFT's, to 45% of their starting temperature, and then to 300 K in a few ps. VASP, in r²SCAN+rVV10 without spin, then relaxed each glass's atoms and volume at 0 K. Springs kept the hot anions from pairing. So fast a quench leaves more disorder than a real glass has, and the composition may really crystallise or unmix.", "cell": "Number 6 of 6. One cell's values scatter about the glass's.", "atoms_in_the_cell": {"Al": 34, "O": 61, "Ti": 5}, "structure": {"method": "A learned potential's quench, last relaxed in r²SCAN+rVV10 by our DFT code.", "cubic_cell_side_angstrom": 10.335, "positions_angstrom": {"Al": [[5.88, 4.73, 1.45], [8.93, 5.37, 3.04], [8.62, 9.8, 4.24], [0.59, 2.81, 3.99], [4.27, 9.28, 1.59], [4.3, 4.21, 6.65], [0.8, 7.26, 8.0], [7.99, 2.83, 3.03], [3.78, 0.46, 9.47], [1.69, 1.37, 1.61], [9.23, 5.71, 5.84], [4.09, 7.35, 4.29], [9.93, 10.21, 6.92], [1.95, 4.35, 1.03], [0.32, 6.34, 0.31], [4.33, 3.33, 9.6], [3.58, 3.24, 3.44], [6.93, 2.1, 10.32], [2.49, 9.82, 7.13], [9.83, 8.33, 1.98], [3.57, 6.48, 10.2], [3.76, 7.2, 7.16], [7.28, 0.21, 1.91], [6.1, 6.63, 9.45], [1.29, 9.88, 4.23], [9.94, 2.95, 10.0], [8.44, 7.22, 8.38], [2.03, 8.73, 0.08], [6.88, 4.31, 7.55], [9.55, 2.91, 7.03], [6.55, 9.57, 9.5], [1.29, 6.65, 3.35], [7.36, 1.78, 5.5], [1.88, 2.21, 7.91]], "O": [[4.78, 4.35, 2.76], [7.91, 5.84, 4.51], [5.85, 0.71, 5.42], [3.24, 5.61, 6.69], [9.6, 3.57, 3.07], [4.84, 7.84, 5.89], [4.54, 7.02, 8.72], [3.85, 8.79, 3.33], [2.62, 6.44, 4.43], [5.69, 10.05, 2.5], [2.44, 9.68, 9.02], [8.85, 1.3, 6.63], [6.65, 2.54, 6.99], [0.39, 8.37, 0.53], [2.02, 3.86, 4.08], [7.47, 0.27, 0.15], [5.7, 3.41, 0.37], [4.95, 9.6, 10.23], [5.39, 6.18, 0.62], [1.63, 5.94, 1.77], [0.33, 2.89, 8.37], [2.78, 0.03, 1.13], [1.88, 6.93, 9.49], [8.25, 2.9, 9.52], [7.38, 4.6, 2.38], [1.17, 0.69, 7.2], [7.35, 8.76, 4.82], [8.19, 1.14, 4.02], [9.88, 8.66, 7.8], [5.62, 6.55, 3.9], [2.22, 8.06, 7.07], [3.93, 0.45, 7.51], [7.28, 1.96, 1.77], [2.54, 2.92, 1.86], [8.55, 4.31, 6.78], [8.21, 7.01, 6.63], [7.24, 5.67, 8.64], [5.96, 5.23, 6.18], [9.41, 6.61, 1.82], [3.35, 7.88, 0.93], [2.98, 2.12, 9.34], [8.61, 9.44, 2.49], [2.66, 3.33, 6.81], [7.14, 3.23, 4.51], [1.05, 1.13, 3.36], [0.35, 4.46, 0.28], [6.68, 9.93, 7.79], [9.83, 6.5, 9.08], [4.51, 3.66, 4.99], [2.74, 9.99, 5.25], [10.11, 9.73, 5.18], [7.25, 7.97, 9.49], [0.32, 1.7, 0.63], [10.32, 5.82, 4.26], [0.3, 3.26, 5.67], [0.54, 5.9, 6.71], [3.28, 4.7, 10.25], [5.44, 1.54, 9.25], [3.89, 1.49, 3.53], [5.08, 4.05, 8.19], [0.84, 8.41, 3.21]], "Ti": [[5.68, 0.98, 7.4], [1.77, 4.82, 5.76], [5.99, 4.68, 4.3], [4.52, 0.07, 4.25], [6.76, 7.22, 5.41]]}}, "density": {"method": "The volume that VASP's r²SCAN+rVV10 gave after the learned potential's quench.", "known_error": "It was 4% from the measured density (root mean square) in 45 oxide glasses and dense films.", "g_per_cm3": 3.21}, "thermal_conductivity": {"method": "Calculated by the harmonic theory of Allen and Feldman, in r²SCAN+rVV10 without spin, by our plane-wave PAW DFT code. That relaxed the cell's atoms again at its volume, to 0.003 eV/Å, and found its force constants by perturbation theory, at 500 eV and Γ. They were interpolated to 4×4×4 wavevectors, with the long-ranged forces of the Born charges. A mode's diffusivity sums its couplings to the others by the heat flux, and we gave that sum's delta function a Gaussian's standard deviation of 1.5 meV, which is four spacings of the lower half of the modes. The modes have Bose–Einstein statistics, and the structure is frozen at every temperature. Anharmonicity, the long free paths of sound waves, any electrons' heat and a film's interfaces are left out.", "known_error": "It usually reads low, and it failed its check on films. For about 55 bulk oxide glasses at room temperature, it gave a median 0.8 of the measured value, and 0.65 to 1.1 for eight in ten. About a quarter of those were measured as diffusivities, which we multiplied by our own heat capacities. For 19 oxide and nitride films the median was 0.8 too, but that range was 0.5 to 1.6, and it predicted the changes between one laboratory's films no better than assuming none. In–Zn and In–Ga–Zn oxides read 0.45 to 0.75, and no oxide of Hf or Zr could be checked. Other temperatures are nearly unchecked, and the cold values can be much lower still, as Si₃N₄'s was at 100 K.", "at_300_k_w_per_m_k": 1.45, "along_x_y_and_z_at_300_k_w_per_m_k": [1.56, 1.39, 1.39], "by_temperature_w_per_m_k": {"100 K": 0.545, "150 K": 0.872, "200 K": 1.13, "250 K": 1.31, "300 K": 1.45, "400 K": 1.63, "500 K": 1.73, "600 K": 1.79}}, "dielectric_response": {"method": "Perturbation theory in r²SCAN+rVV10 by our DFT code, on a shifted 2×2×2 mesh, with the ions' part from the harmonic modes at Γ. One soft mode can dominate that part in a cell.", "known_error": "These weren't themselves checked against measurements. In 356 oxide cells both constants were a median 2% above those of a method in VASP, whose static constant erred by about 25% against measured oxides. That one was 1.6 to 1.8 times too high for five of nine films with much La or Zr, and only 0.4 to 0.6 of the four highest measured constants, those of Nb₂O₅, SrTa₂O₆, LaLuO₃ and a bismuth borate.", "electronic_dielectric_constant": 3.09, "static_dielectric_constant": 11.4, "mean_born_charges_e": {"Al": 2.82, "O": -1.9, "Ti": 4.01}}, "run_times": ["r²SCAN+rVV10 relaxation, perturbation theory with a field and Allen–Feldman sums in our DFT code (100 atoms): 389 s on 16 vCPUs (AMD EPYC)."]}